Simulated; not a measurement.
{"formula": "Mo3MnB4", "space_group": "Pm", "property": "Bader charges", "method": {"name": "r²SCAN, with Bader's analysis of the density", "program": "our DFT code", "known_error": "In our tests on over 100 crystals, our DFT code's and VASP's mean charges of an element differed by 0.01 e in the median, and by about 0.3 e at most, in perchlorates, where our DFT code's match a calculation with all the electrons."}, "notes": ["Sites are numbered by element in the order of the structure's list, and are given only where an element's atoms differ by 0.05 e or more.", "A Bader charge is not an oxidation state: in a salt it's usually smaller, and in an alloy it also counts how the atoms share the space.", "Our own script averages the atoms' charges, and gives any maximum of the density on a bond between two like atoms of a non-metal or metalloid to those atoms.", "Electrons between the atoms, as in an electride, count as an atom's unless the density has a maximum there.", "The remaining notes are on the crystal's structure and ground state.", "r²SCAN can give a metal moments that are too large, or that the real one lacks, and can choose the wrong order."], "caution": "The crystal's structure or ground state is in some doubt; see the notes after the results.", "structure": {"cell": {"a": 4.444, "b": 3.046, "c": 6.332, "beta": 110.67}, "sites": [["Mo", "1a", 0, 0, 0], ["Mo", "1a", -0.0019, 0, 0.4956], ["Mo", "1b", 0.4239, 0.5, 0.8531], ["Mn", "1b", 0.4232, 0.5, 0.3526], ["B", "1a", 0.5832, 0, 0.1479], ["B", "1a", 0.5854, 0, 0.6385], ["B", "1b", 0.8266, 0.5, 0.2072], ["B", "1b", 0.8291, 0.5, 0.7019]], "relaxed_in": "r²SCAN", "starting_structure": "a calculated one from the Materials Project"}, "values": {"mean_charges_e": {"Mo": 0.75, "Mn": 0.78, "B": -0.76}, "charges_of_unlike_sites_e": {"Mo1": 0.73, "Mo2": 0.75, "Mo3": 0.78}, "mean_basin_volumes_Å3": {"Mo": 12.6, "Mn": 9.5, "B": 8.2}}, "ground_state": {"method": "r²SCAN", "program": "our DFT code", "energy_above_hull_meV_per_atom": 31, "magnetic_order": "antiferromagnetic"}, "notes_on_the_results": {"notes": ["The remaining notes are on the crystal's structure and ground state.", "Another structure of this formula, one built by analogy with a form of W₃MnB₄, in space group Pmm2, lies 20 meV per atom below the crystal."]}, "run_times": {"this_property": ["Our DFT code, r²SCAN single point with Bader charges (16 atoms, 616 k-points, spin-polarised): 2.4 min on 16 vCPUs (Intel Xeon)."]}}